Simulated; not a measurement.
{"formula": "Zr2ZnAl3", "space_group": "R-3m", "property": "plasma frequency and Fermi velocity", "method": {"name": "r²SCAN", "program": "The DFT code and BoltzTraP2 26.3.1", "known_error": "In our tests on 28 metals, its plasma frequencies missed the measured ones by 13% in the median and were mostly too high, most of all in the magnets Fe and FeSn, at 1.7 and 2.6 times the measured."}, "notes": ["BoltzTraP2 interpolated the bands from 231 irreducible k-points. The sums over the Fermi surface are at 300 K, without spin–orbit coupling. The plasma frequency is Drude's, unscreened. All electrons are taken to have one mean free path λ, which isn't calculated. Correlations that make electrons heavier are left out."], "structure": {"cell": {"a": 5.307, "c": 12.748}, "sites": [["Zr", "6c", 0, 0, 0.3756], ["Zn", "3a", 0, 0, 0], ["Al", "9d", 0.5, 0, 0.5]], "relaxed_in": "r²SCAN", "starting_structure": "a calculated one from the Materials Project"}, "values": {"plasma_frequency_eV": 2.7, "rms_fermi_velocity_1e5_m_per_s": 3.47, "resistivity_times_mean_free_path_1e-16_ohm_m2": 24.3, "lowest_plasma_frequency_eV": 2.57, "highest_plasma_frequency_eV": 2.77, "resistivity_times_mean_free_path_along_best_axis_1e-16_ohm_m2": 23.3, "resistivity_times_mean_free_path_along_worst_axis_1e-16_ohm_m2": 26.7}, "ground_state": {"method": "r²SCAN", "program": "dft", "energy_above_hull_meV_per_atom": 0, "magnetic_order": "none"}, "notes_on_the_results": {"notes": ["The plasma frequency is 2.77 eV in the ab plane and 2.57 along c, with a root mean square of 2.70. On their own k-mesh, these sums have 0.40 states per eV and atom at the Fermi level.", "The resistivity times λ is 23.3 × 10⁻¹⁶ Ω m² in the ab plane and 26.7 along c, with a harmonic mean of 24.3."]}, "run_times": {"this_property": ["r²SCAN single point with band energies, 3 runs (6 atoms, 432 k-points): from 8 s (bands at 85 k-points) to 21 s (bands at 320 k-points) on 4 vCPUs (AMD EPYC), summing to 41 s.", "BoltzTraP2, band interpolation and Boltzmann transport, 2 runs (6 atoms, 5 bands): 4 s (85 irreducible k-points) and 4 s (231 irreducible k-points) on 4 vCPUs (AMD EPYC).", "Together these used 3.3 vCPU-minutes."]}}